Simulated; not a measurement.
{"material": "amorphous SiO₂/largely crystalline HfO₂ with an oxide layer of 50% Al and 50% Eu", "family": "dipole layers between amorphous silica and largely crystalline hafnia", "design": {"dopant": "Eu", "codopant": "Al", "share": 50}, "added_cations_1e14_per_cm2": {"Al": 3.63, "Eu": 3.63}, "method": "Learned potentials made this structure. NEP89 quenched the two films, and PET-MAD relaxed them, and then, with every mass set to 25 u, melted the middle of the stack at 5000 K, held it at 3200 K for 4.5 ps, cooled it to 1400 K in 9 ps and then to 100 K, and relaxed it. r²SCAN in VASP at 420 eV (PAW, Γ point, dipole correction) then relaxed it for up to 12 steps, towards 0.12 eV/Å. Atoms tagged 0 stayed where the potentials put them, and those tagged 2 moved as one body. A threshold shift is the vacuum step of a blank, which is the same stack with a layer of HfO₂, less this stack's. The learned potential is poor for open 4f shells, so it melted Y in place of Eu, and only the DFT relaxation tells the two apart. There Eu is trivalent, with its 4f electrons held in the core, so their levels are left out of the gap. Our DFT code has no PAW file of Eu, Gd or Yb with 4f in the core, so VASP calculated these cells. The undoped ones are our DFT code's.", "check_against_measurements": "This method missed its check: for six elements, differences between mean shifts were 0.32 V off, where 0.25 was allowed and predicting no change gives 0.44. That supports a large change's direction, and not its size. The other quantities are unchecked. Measured with Al alone, in other stacks: +40 mV for each 10¹⁴/cm² (Suarez-Segovia et al., IEEE Electron Device Letters), and +0.12 V for 0.56 nm of its oxide (Zheng et al., IEEE Transactions on Electron Devices, 2022). No measured shift was compared for Eu.", "limits": "There is no silicon channel, gate metal or fixed charge, and the layer was put at the interface by hand. The potentials have no explicit long-range electrostatics. PET-MAD's energies favour large dipoles more than r²SCAN's do, so it probably exaggerates differences between layers. The slab's free faces can set its gap. The melt's height is fixed by an assumed volume for each oxide, which the added thickness mostly repeats.", "note": "This is one small glass. Its step scatters from glass to glass by 0.6 to 1.2 V, depending on the layer, so only the mean of many is a prediction. A state's shares are of its weight inside VASP's PAW spheres, and another division would give other shares.", "zero_of_the_shifts": "The blank only adds HfO₂ to HfO₂, which should shift nothing, yet its vacuum step lies 0.26 ± 0.05 V from that of the stack with no layer, for an unknown cause. So the zero of these shifts is unsure by about that much, and those from the blank were mostly more negative than the measured ones. This layer's mean shift is negative from the blank and positive from the stack with no layer, so the calculation doesn't show which way it moves a threshold.", "threshold_shift_of_all_cells_V": {"mean": -0.202, "standard_error": 0.072, "cells": 128, "mean_from_the_stack_with_no_layer": 0.062}, "r2SCAN": {"vacuum_step_hafnia_less_silica_eV": -2.498, "slab_gap_eV": 3.281, "highest_filled_state_shares": {"Si": 0.01, "O": 0.98, "Hf": 0.01, "Al": 0.0, "Eu": 0.0}, "lowest_empty_state_shares": {"Si": 0.0, "O": 0.16, "Hf": 0.84, "Al": 0.0, "Eu": 0.0}, "threshold_shift_V": 0.958, "largest_force_left_eV_per_angstrom": 1.121, "dopants": {"Al": {"effective_coordination_number": 3.92, "oxygen_bond_angstrom": 1.785, "share_of_its_oxygens_on_Si": 0.33, "share_of_its_oxygens_on_Hf": 0.6}, "Eu": {"effective_coordination_number": 5.98, "oxygen_bond_angstrom": 2.362, "share_of_its_oxygens_on_Si": 0.42, "share_of_its_oxygens_on_Hf": 0.68}}, "Si_O_Si_bridges": 40, "oxygens_on_one_Si": 16, "O_O_bonds": 0}, "structure_from_the_learned_potentials": {"cell_angstrom": [10.5, 10.5, 29.0], "elements": "Si O Si O O O O Si Si Si O Si Si O O O O O Si O O O Si Si O O Si O O Si Si O Si O O O O O Si O O Si O O O O O Si Si O O O O Si Si O O O O O O Si Si O O O O Si O Si O O O Hf Hf O Hf Hf O Hf Hf O O O O O O O O O Hf Hf Hf O O O O O O O Hf Hf Hf Hf O O O O Hf O O O Hf O O Hf O O O O O Hf O O O O O Hf O O O O Hf O Hf Hf Hf Hf O O O O O Hf O O O O O O O Al O Al Eu O O Eu Al Eu Al O O Eu", "tags": "11111001000011011001110101010110000100111000010100101100000111001011101122211121121121111122211112121112121211111212221211212212111211111211122111111111111111111111", "positions_angstrom": [[6.41, 6.801, 9.639], [10.185, 9.767, 12.08], [1.687, 4.48, 10.49], [1.481, 2.802, 14.028], [7.24, 0.278, 9.777], [4.228, 0.771, 5.968], [3.615, 0.023, 8.323], [0.164, 6.802, 10.107], [8.544, 1.323, 6.084], [1.654, 8.799, 6.589], [7.317, 7.693, 6.066], [6.32, 3.353, 6.121], [7.274, 7.058, 16.412], [7.065, 3.307, 10.212], [10.498, 6.438, 8.51], [6.78, 5.836, 10.883], [9.357, 7.573, 10.714], [3.289, 8.769, 6.419], [4.272, 9.977, 6.938], [6.611, 8.344, 10.019], [0.532, 1.648, 12.004], [5.474, 3.296, 15.934], [1.027, 1.058, 5.8], [5.778, 2.93, 9.217], [3.034, 5.487, 7.985], [4.79, 1.873, 9.866], [7.544, 6.204, 6.708], [1.449, 7.683, 10.624], [8.376, 9.32, 7.949], [6.658, 9.705, 10.844], [7.062, 4.33, 11.504], [3.107, 3.1, 7.095], [0.102, 6.146, 6.93], [7.594, 2.522, 5.536], [7.888, 10.376, 5.669], [8.307, 4.499, 12.578], [9.104, 5.886, 6.401], [1.35, 9.315, 8.13], [1.912, 2.244, 12.554], [9.838, 0.346, 9.811], [3.469, 6.924, 12.446], [2.081, 4.222, 7.63], [1.308, 1.248, 7.405], [0.946, 4.78, 6.622], [2.177, 1.953, 5.022], [2.074, 3.59, 11.736], [8.712, 1.345, 7.729], [9.16, 8.463, 12.066], [7.343, 9.203, 6.669], [6.665, 4.953, 6.128], [8.543, 1.411, 11.919], [1.139, 9.95, 5.542], [5.485, 10.472, 11.61], [3.996, 5.546, 9.243], [8.544, 0.18, 8.853], [5.803, 9.532, 7.06], [6.145, 2.661, 7.599], [0.892, 7.412, 6.28], [7.179, 6.339, 8.287], [5.915, 3.848, 12.589], [1.451, 3.744, 9.064], [9.878, 0.73, 11.394], [2.012, 0.276, 8.517], [4.918, 3.121, 5.284], [2.97, 5.437, 10.457], [10.025, 1.533, 5.44], [2.144, 0.796, 10.017], [2.487, 8.044, 11.824], [5.04, 4.364, 9.159], [3.613, 2.255, 5.794], [4.819, 6.902, 9.315], [9.566, 7.824, 13.458], [1.944, 9.576, 22.13], [8.95, 7.904, 23.26], [0.211, 5.468, 21.651], [10.479, 8.669, 19.316], [8.952, 2.601, 21.149], [5.488, 9.482, 15.98], [8.96, 4.478, 22.157], [3.96, 4.727, 16.412], [5.575, 7.472, 19.37], [7.201, 6.659, 23.388], [5.056, 4.636, 18.042], [7.216, 1.066, 20.851], [5.448, 1.512, 22.834], [1.944, 0.258, 14.62], [3.988, 0.065, 16.864], [5.004, 5.569, 14.741], [5.897, 7.364, 17.337], [5.52, 1.857, 18.89], [3.691, 0.176, 22.667], [7.192, 0.176, 22.678], [5.448, 7.912, 23.253], [3.812, 1.055, 20.851], [3.714, 6.648, 19.685], [7.942, 2.692, 14.651], [0.479, 0.551, 17.0], [3.703, 9.098, 23.97], [8.569, 6.951, 17.472], [8.951, 1.508, 22.85], [3.508, 10.037, 13.56], [0.211, 9.293, 14.381], [1.795, 7.393, 19.282], [3.711, 5.471, 21.65], [0.062, 6.072, 19.687], [1.95, 1.512, 22.832], [7.181, 6.162, 19.729], [1.939, 7.005, 21.453], [7.005, 0.136, 19.003], [3.694, 3.6, 20.594], [9.174, 0.115, 14.687], [4.189, 8.419, 14.712], [1.976, 2.548, 21.0], [5.461, 4.485, 22.147], [1.99, 1.578, 19.106], [0.19, 0.174, 22.677], [5.441, 7.004, 21.447], [3.7, 6.657, 23.39], [2.789, 3.185, 16.624], [0.196, 9.094, 23.978], [1.737, 6.358, 17.637], [0.467, 0.113, 18.942], [7.19, 9.097, 23.978], [7.447, 8.762, 19.559], [1.96, 4.482, 22.148], [0.201, 6.653, 23.397], [7.233, 3.544, 20.625], [7.216, 5.468, 21.65], [0.186, 3.503, 20.588], [10.3, 2.928, 16.083], [7.136, 8.302, 15.422], [5.45, 9.577, 22.118], [6.536, 4.198, 14.448], [1.834, 8.635, 13.226], [1.546, 1.891, 15.889], [8.921, 7.425, 19.435], [5.434, 2.6, 21.047], [1.947, 7.908, 23.258], [6.883, 0.163, 16.994], [7.804, 3.182, 17.604], [0.127, 0.99, 20.833], [8.954, 7.001, 21.452], [8.944, 9.572, 22.132], [3.692, 0.383, 18.758], [2.653, 6.026, 15.233], [10.382, 5.435, 15.417], [5.148, 9.499, 19.176], [7.694, 9.243, 12.08], [3.341, 9.404, 11.5], [7.509, 5.55, 15.753], [8.956, 0.684, 18.74], [3.841, 0.656, 10.722], [0.606, 8.193, 15.869], [3.826, 6.762, 14.14], [7.38, 0.748, 13.515], [0.353, 5.353, 10.846], [5.348, 0.175, 14.397], [9.912, 3.867, 13.934], [6.041, 3.202, 17.701], [9.25, 4.753, 17.138], [1.153, 6.557, 15.968], [3.25, 1.335, 12.421], [2.314, 9.396, 18.982], [8.812, 1.335, 16.529]]}, "structure_after_r2SCAN": {"cell_angstrom": [10.5, 10.5, 29.0], "elements": "Si O Si O O O O Si Si Si O Si Si O O O O O Si O O O Si Si O O Si O O Si Si O Si O O O O O Si O O Si O O O O O Si Si O O O O Si Si O O O O O O Si Si O O O O Si O Si O O O Hf Hf O Hf Hf O Hf Hf O O O O O O O O O Hf Hf Hf O O O O O O O Hf Hf Hf Hf O O O O Hf O O O Hf O O Hf O O O O O Hf O O O O O Hf O O O O Hf O Hf Hf Hf Hf O O O O O Hf O O O O O O O Al O Al Eu O O Eu Al Eu Al O O Eu", "tags": "11111001000011011001110101010110000100111000010100101100000111001011101122211121121121111122211112121112121211111212221211212212111211111211122111111111111111111111", "positions_angstrom": [[6.342, 6.788, 9.592], [9.945, 9.684, 12.115], [1.626, 4.383, 10.499], [1.499, 2.649, 14.153], [7.181, 0.328, 9.704], [4.228, 0.771, 5.968], [3.615, 0.023, 8.323], [0.049, 6.701, 10.111], [8.544, 1.323, 6.084], [1.654, 8.799, 6.589], [7.317, 7.693, 6.066], [6.32, 3.353, 6.121], [6.743, 6.757, 16.251], [6.991, 3.311, 10.222], [10.498, 6.438, 8.51], [6.684, 5.862, 10.879], [9.22, 7.475, 10.675], [3.289, 8.769, 6.419], [4.272, 9.977, 6.938], [6.571, 8.362, 9.796], [0.335, 1.632, 12.16], [5.162, 3.086, 15.947], [1.027, 1.058, 5.8], [5.734, 2.964, 9.188], [3.034, 5.487, 7.985], [4.679, 1.986, 9.865], [7.544, 6.204, 6.708], [1.312, 7.57, 10.647], [8.376, 9.32, 7.949], [6.513, 9.694, 10.643], [6.808, 4.332, 11.496], [3.107, 3.1, 7.095], [0.102, 6.146, 6.93], [7.594, 2.522, 5.536], [7.888, 10.376, 5.669], [7.912, 4.41, 12.712], [9.104, 5.886, 6.401], [1.35, 9.315, 8.13], [1.811, 2.151, 12.65], [9.741, 0.401, 9.914], [3.012, 6.56, 12.623], [2.081, 4.222, 7.63], [1.308, 1.248, 7.405], [0.946, 4.78, 6.622], [2.177, 1.953, 5.022], [1.971, 3.424, 11.713], [8.712, 1.345, 7.729], [8.918, 8.374, 12.0], [7.343, 9.203, 6.669], [6.665, 4.953, 6.128], [8.387, 1.408, 12.123], [1.139, 9.95, 5.542], [5.293, 10.407, 11.388], [3.946, 5.538, 9.27], [8.544, 0.18, 8.853], [5.803, 9.532, 7.06], [6.145, 2.661, 7.599], [0.892, 7.412, 6.28], [7.179, 6.339, 8.287], [5.547, 3.839, 12.437], [1.432, 3.699, 9.039], [9.68, 0.694, 11.519], [2.012, 0.276, 8.517], [4.918, 3.121, 5.284], [2.93, 5.314, 10.472], [10.025, 1.533, 5.44], [2.123, 0.721, 10.054], [2.205, 7.79, 11.978], [5.068, 4.432, 9.101], [3.613, 2.255, 5.794], [4.735, 6.912, 9.369], [9.144, 7.712, 13.414], [1.2, 9.174, 21.91], [8.206, 7.503, 23.04], [-0.533, 5.066, 21.432], [9.819, 8.287, 19.252], [8.206, 2.22, 20.941], [4.88, 9.224, 16.102], [8.215, 4.077, 21.938], [3.628, 4.396, 16.422], [4.882, 6.971, 19.062], [6.456, 6.258, 23.168], [4.634, 4.329, 18.134], [6.513, 0.671, 20.658], [4.704, 1.111, 22.614], [1.313, 0.087, 14.457], [3.016, 0.214, 16.564], [4.618, 5.277, 14.719], [5.306, 6.788, 17.126], [4.926, 1.508, 18.758], [2.947, -0.225, 22.447], [6.448, -0.225, 22.459], [4.703, 7.511, 23.034], [3.135, 0.601, 20.616], [2.96, 6.296, 19.392], [7.471, 2.426, 14.602], [-0.04, 0.191, 16.88], [2.958, 8.697, 23.75], [7.995, 6.756, 17.349], [8.206, 1.107, 22.63], [3.002, 9.816, 13.668], [-0.231, 9.104, 14.42], [1.019, 7.008, 19.082], [2.967, 5.07, 21.43], [-0.731, 5.7, 19.531], [1.205, 1.111, 22.612], [6.496, 5.805, 19.544], [1.195, 6.604, 21.234], [6.35, -0.206, 18.792], [2.942, 3.181, 20.423], [8.628, -0.198, 14.646], [3.62, 8.182, 14.874], [1.211, 2.159, 20.808], [4.717, 4.084, 21.927], [1.296, 1.213, 18.932], [-0.554, -0.227, 22.457], [4.697, 6.603, 21.228], [2.956, 6.256, 23.171], [2.365, 2.992, 16.758], [-0.548, 8.693, 23.759], [0.651, 5.877, 17.53], [-0.168, -0.302, 18.77], [6.446, 8.696, 23.759], [6.587, 8.387, 19.429], [1.216, 4.081, 21.929], [-0.543, 6.252, 23.177], [6.485, 3.148, 20.46], [6.471, 5.067, 21.43], [-0.554, 3.12, 20.388], [9.994, 2.592, 15.984], [6.494, 8.123, 15.434], [4.705, 9.176, 21.898], [6.178, 4.013, 14.335], [1.385, 8.354, 13.295], [1.293, 1.561, 15.938], [8.172, 7.152, 19.3], [4.694, 2.202, 20.839], [1.202, 7.506, 23.039], [6.274, 0.042, 16.831], [7.45, 2.948, 17.703], [-0.566, 0.624, 20.644], [8.209, 6.6, 21.232], [8.2, 9.17, 21.913], [2.987, 0.05, 18.518], [2.335, 5.808, 15.478], [10.005, 5.108, 15.144], [4.492, 9.086, 18.244], [7.477, 9.202, 11.92], [3.174, 9.093, 11.805], [7.15, 5.338, 15.549], [8.309, 0.137, 18.601], [3.791, 0.769, 10.748], [0.226, 7.924, 15.84], [3.434, 6.504, 14.288], [6.863, 0.465, 13.484], [0.258, 5.231, 10.823], [4.836, -0.147, 14.45], [9.541, 3.307, 13.739], [5.683, 2.948, 17.708], [9.098, 4.556, 17.063], [0.678, 6.258, 15.788], [3.084, 1.153, 12.468], [1.669, 9.012, 18.784], [8.349, 1.116, 16.442]]}, "run_times": ["melt and quench of 2 cells with the learned potential PET-MAD, 64 runs (164 atoms): 2,429 to 6,359 s each on 4 vCPUs (AMD EPYC, Intel Xeon).", "r²SCAN relaxation in VASP, 128 runs (164 atoms): 1,006 to 4,947 s each on 16 vCPUs (AMD EPYC, Intel Xeon).", "HSE06 single point in VASP, 4 runs (164 atoms): 1,212 to 1,855 s each on 16 vCPUs (AMD EPYC)."]}